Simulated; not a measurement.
{"formula": "Mn2CoAl", "space_group": "P4mm", "property": "Bader charges", "method": {"name": "r²SCAN, with Bader's analysis of the density", "program": "our DFT code", "known_error": "In our tests on over 100 crystals, our DFT code's and VASP's mean charges of an element differed by 0.01 e in the median, and by about 0.3 e at most, in perchlorates, where our DFT code's match a calculation with all the electrons."}, "notes": ["Sites are numbered by element in the order of the structure's list, and are given only where an element's atoms differ by 0.05 e or more.", "A Bader charge is not an oxidation state: in a salt it's usually smaller, and in an alloy it also counts how the atoms share the space.", "Our own script averages the atoms' charges, and gives any maximum of the density on a bond between two like atoms of a non-metal or metalloid to those atoms.", "Electrons between the atoms, as in an electride, count as an atom's unless the density has a maximum there.", "The remaining notes are on the crystal's structure and ground state.", "r²SCAN puts the magnetic metals Cr, Fe and Co too low in energy beside many of their compounds, so one that has been made can seem unstable, most of all where that element is among its competing phases.", "r²SCAN can give a metal moments that are too large, or that the real one lacks, and can choose the wrong order.", "r²SCAN's large moments on Mn made several metals' volumes over 5% too large in our tests."], "caution": "The crystal's structure or ground state is in some doubt; see the notes after the results.", "values": {"mean_charges_e": {"Mn": 0.01, "Co": -1.23, "Al": 1.21}, "charges_of_unlike_sites_e": {"Mn1": -0.26, "Mn2": 0.28}, "mean_basin_volumes_Å3": {"Mn": 13.3, "Co": 15.9, "Al": 8.7}}, "structure": {"cell": {"a": 2.963, "c": 5.829}, "sites": [["Mn", "1a", 0, 0, 0], ["Mn", "1b", 0.5, 0.5, 0.2563], ["Co", "1a", 0, 0, 0.4937], ["Al", "1b", 0.5, 0.5, 0.7214]], "relaxed_in": "r²SCAN", "starting_structure": "a calculated one from the Alexandria database"}, "ground_state": {"method": "r²SCAN", "program": "our DFT code", "energy_above_hull_meV_per_atom": 37, "magnetic_order": "ferrimagnetic"}, "notes_on_the_results": {"notes": ["The remaining notes are on the crystal's structure and ground state.", "The crystal lies 37 meV per atom above another structure of this formula, one from our own calculations in space group Fm-3m.", "Another structure of this formula, one from the Materials Project in space group F-43m, lies 8 meV per atom below the crystal."]}, "run_times": {"this_property": ["Our DFT code, r²SCAN single point with Bader charges (4 atoms, 3,872 k-points, spin-polarised): 92 s on 4 vCPUs (AMD EPYC)."]}}